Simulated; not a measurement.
{"material": "Cmcm ZrSi(111) on Immm Nb₃B₄(001)", "family": "joints between two conductors", "design": {"substrate": "Nb3B4", "film": "ZrSi", "fit": 1}, "method": "One abrupt interface between two stoichiometric slabs in vacuum, at 0 K, with the film strained to the substrate. Indices are on the axes of each space group's standard setting. Each crystal was relaxed beforehand in r²SCAN+rVV10 in VASP. The learned potential PET-MAD ranked its faces and endings, and with D3 chose the arrangement, and but for magnetic metals and some other magnets set the film's thinning and inner displacements and each slab's far face, which DFT holds as they are. r²SCAN+rVV10 in our DFT code (PAW, 480 eV, dipole correction) relaxed up to 6 Å on each side of the interface, and the same atoms of each slab alone, for up to three pairs of endings. The values are those of the pair with the highest work of separation less the cost of its two cuts, which is the potential's less what the bare slabs gain in DFT.", "check_against_measurements": {"summary": "The works were compared with published values for 30 pairs. The 6 pairs of solid elements, whose values rest on estimated surface energies, were 0.27 J/m² off (root mean square), but the 24 of a metal on a carbide, nitride or boride, mostly measured as liquid drops and then raised by 28% (the median by which the solid metals' calculated surface energies exceed their liquids' measured surface tensions), were 1.3 J/m² too high on average, and their differences hardly beat predicting none (1.15 against 1.26 J/m²). The work functions of 41 faces, nearly all of elements, were 0.31 eV off, and 0.11 eV too low on average. Works between other compounds, and the distance, are unchecked. About a fifth of the library was added after this comparison: most of its magnets, ordered alloys and semimetals, every crystal of over 24 atoms, and those with Pr, Nd or a noble gas.", "properties": {"work of separation": {"bar": "missed, with an error in a change of 1.18 J/m², against a bar of 0.45 and 1.44 for predicting no change", "least_change_taken_as_resolved": "1.45 J/m²"}, "contact potential": {"bar": "missed, with an error in a change of 0.41 eV, against a bar of 0.30 and 0.82 for predicting no change", "least_change_taken_as_resolved": "0.45 eV"}}}, "warnings": ["Nothing tests how far the two crystals would react in time, or whether this interface could be grown. Other faces, endings or oxygen contents can give very different values."], "substrate": {"formula": "Nb3B4", "space_group": "Immm", "lattice_lengths_A": [3.141, 3.298, 14.069], "face": "(001)", "cells_in_the_ending": 1, "outer_planes_before_relaxing": "Nb, B at 0.7 Å, B at 1.7 Å, Nb at 2.6 Å", "on_the_relaxed_bare_face": "each element's outermost atom lies at a depth of 0.0 Å for Nb and 0.7 Å for B", "bare_work_function_eV": 4.06}, "film": {"formula": "ZrSi", "space_group": "Cmcm", "lattice_lengths_A": [3.763, 9.933, 3.751], "face": "(111)", "cells_in_the_ending": 1, "outer_planes_before_relaxing": "ZrSi, ZrSi at 0.8 Å, ZrSi at 2.7 Å", "on_the_relaxed_bare_face": "each element's outermost atom lies at a depth of 0.0 Å for Si and 0.3 Å for Zr", "note": "The lattice lengths are the unstrained crystal's, and the bare levels the strained film's.", "bare_work_function_eV": 4.21}, "fit": "3 cells of ZrSi(111) on 8 of Nb₃B₄(001), with [11-2] along [010], in 82.9 Å² and 172 atoms; the film is strained by +1.5% and −0.3% in the plane and −0.1% along its normal", "values": {"work_of_separation_J_per_m2": 3.73, "shortest_distance_across_A": 2.42, "contact_potential_eV": 0.14}, "standard_errors": {}, "definitions": {"work_of_separation_J_per_m2": "The energy to part the interface into two relaxed slabs, with the film still strained.", "shortest_distance_across_A": "The shortest distance between an atom of the substrate and one of the film.", "contact_potential_eV": "The film's work function less the substrate's, on the bare faces that join."}, "search": ["the learned potential PET-MAD, with D3's dispersion, relaxed 32 placings, and has a work of separation of 3.96 J/m² for this one", "Nb₃B₄ ends, before relaxing and in one cell of its face, in Nb, B at 0.7 Å, B at 1.7 Å, Nb at 2.6 Å", "ZrSi ends, before relaxing and in one cell of its face, in ZrSi, ZrSi at 0.8 Å, ZrSi at 2.7 Å"], "other_endings": [], "bonding": "shortest distance across 2.42 Å (Si–Nb, the film's atom first); contacts within 1.17 times their covalent radii and 0.7 Å of both atoms' shortest: Si–Nb 9.7 per nm² at 2.42–2.93 Å, Zr–Nb 14.5 per nm² at 2.83–3.40 Å, Zr–B 1.2 per nm² at 2.83 Å", "structure": {"cell_A": [[0.0, 6.596, 0.0], [-12.564, -3.298, 0.0], [0.0, 0.0, 38.4]], "symbols": "Nb B B Nb B B Nb Nb B B Nb B B Nb Nb B B Nb B B Nb Nb B B Nb B B Nb Nb B B Nb B B Nb Nb B B Nb B B Nb Nb B B Nb B B Nb Nb B B Nb B B Nb Nb B B Nb B B Nb Nb B B Nb B B Nb Nb B B Nb B B Nb Nb B B Nb B B Nb Nb B B Nb B B Nb Nb B B Nb B B Nb Nb B B Nb B B Nb Nb B B Nb B B Nb Si Zr Zr Si Si Zr Zr Si Si Zr Zr Si Si Zr Zr Si Si Zr Zr Si Si Zr Zr Si Si Zr Zr Si Si Zr Zr Si Si Zr Zr Si Si Zr Zr Si Si Zr Zr Si Si Zr Zr Si Si Zr Zr Si Si Zr Zr Si Si Zr Zr Si", "substrate_atoms": 112, "positions_from_the_learned_potential_A": [[-9.42, 1.65, 6.54], [-7.85, 3.29, 7.25], [-9.43, 3.3, 8.19], [-7.86, 1.65, 9.09], [-6.28, 3.3, 9.99], [-7.85, 0.0, 10.94], [-6.28, 1.65, 11.68], [-7.85, 3.3, 13.5], [-9.42, 1.65, 14.26], [-7.86, 1.65, 15.2], [-9.43, 0.01, 16.13], [-7.84, 1.68, 17.01], [-6.24, 1.64, 17.94], [-7.84, 0.04, 18.64], [-9.42, -1.65, 6.54], [-7.85, -0.0, 7.25], [-9.43, -0.0, 8.19], [-7.86, -1.65, 9.09], [-6.28, -0.0, 9.99], [-7.85, 3.3, 10.94], [-6.28, 4.95, 11.68], [-7.85, -0.0, 13.5], [-9.42, -1.65, 14.25], [-7.86, -1.65, 15.21], [-9.42, 3.32, 16.13], [-7.85, -1.66, 17.04], [-6.26, 4.93, 17.87], [-7.74, 3.31, 18.78], [-6.28, 1.65, 6.54], [-4.71, 3.29, 7.25], [-6.28, 3.3, 8.19], [-4.71, 1.65, 9.09], [-3.14, 3.3, 9.99], [-4.71, 0.0, 10.94], [-3.14, 1.65, 11.68], [-4.71, 3.3, 13.5], [-6.29, 1.65, 14.24], [-4.72, 1.64, 15.18], [-6.28, 0.0, 16.09], [-4.71, 1.62, 17.01], [-3.15, 1.61, 17.84], [-4.67, -0.09, 18.74], [-6.28, 4.95, 6.54], [-4.71, -0.0, 7.25], [-6.28, -0.0, 8.19], [-4.71, 4.95, 9.09], [-3.14, -0.0, 9.99], [-4.71, 3.3, 10.94], [-3.14, 4.95, 11.68], [-4.71, -0.0, 13.5], [-6.29, 4.94, 14.24], [-4.72, 4.94, 15.17], [-6.28, 3.29, 16.09], [-4.71, 4.93, 16.98], [-3.14, 4.93, 17.82], [-4.64, 3.28, 18.7], [-3.14, 1.65, 6.54], [-1.57, 3.29, 7.25], [-3.14, 3.3, 8.19], [-1.57, 1.65, 9.09], [-0.0, 3.3, 9.99], [-1.57, 0.0, 10.94], [0.0, 1.65, 11.68], [-1.57, 3.3, 13.5], [-3.14, 1.64, 14.23], [-1.56, 1.65, 15.18], [-3.15, -0.01, 16.06], [-1.57, 1.63, 16.99], [-0.01, 1.66, 17.97], [-1.65, 0.01, 18.68], [-3.14, 4.95, 6.54], [-1.57, -0.0, 7.25], [-3.14, -0.0, 8.19], [-1.57, 4.95, 9.09], [-0.0, 6.6, 9.99], [-1.57, 3.3, 10.94], [0.0, 4.95, 11.68], [-1.57, -0.0, 13.5], [-3.14, 4.95, 14.22], [-1.56, 4.95, 15.17], [-3.14, 3.28, 16.05], [-1.57, 4.96, 16.97], [-0.03, 4.96, 17.91], [-1.6, 3.28, 18.59], [-0.0, 1.65, 6.54], [-11.0, -0.0, 7.25], [-0.0, 3.3, 8.19], [-11.0, -1.65, 9.09], [-9.43, -0.0, 9.99], [-11.0, 3.3, 10.94], [-9.42, -1.65, 11.68], [-10.99, -0.0, 13.5], [-12.56, -1.65, 14.24], [-10.99, -1.64, 15.21], [-0.0, 0.01, 16.1], [-10.99, -1.61, 17.07], [-9.43, -1.64, 18.05], [-11.03, 3.3, 18.66], [-0.0, 4.95, 6.54], [-11.0, 3.29, 7.25], [-0.0, 6.59, 8.19], [-11.0, 1.65, 9.09], [-9.43, 3.3, 9.99], [-11.0, 0.0, 10.94], [-9.42, 1.65, 11.68], [-10.99, 3.3, 13.5], [-12.56, 1.65, 14.24], [-10.99, 1.65, 15.2], [-12.55, 0.0, 16.1], [-11.0, 1.64, 17.02], [-9.42, 1.68, 17.92], [-11.02, 0.07, 18.85], [-5.1, 1.27, 31.86], [-6.79, -0.81, 31.48], [-7.64, 2.5, 31.01], [-9.33, 0.32, 31.1], [-7.66, 0.25, 29.21], [-5.15, 1.37, 29.05], [-10.22, 1.39, 28.53], [-7.73, 2.54, 28.33], [-10.19, -0.87, 26.67], [-7.69, 0.25, 26.49], [-8.58, 3.58, 25.96], [-10.27, 1.41, 25.78], [-8.56, 1.31, 24.09], [-10.25, -0.85, 23.94], [-6.95, -0.84, 23.4], [-8.65, 3.61, 23.23], [-11.09, 0.19, 21.54], [-8.64, 1.33, 21.34], [-5.43, 1.43, 21.01], [-6.8, -0.84, 20.68], [-0.91, 4.57, 31.86], [-2.6, 2.49, 31.48], [-3.45, -0.8, 31.01], [-5.14, 3.61, 31.1], [-3.48, 3.55, 29.21], [-0.96, 4.67, 29.05], [-6.03, 4.69, 28.53], [-3.54, -0.76, 28.33], [-6.0, 2.42, 26.67], [-3.51, 3.55, 26.49], [-4.39, 0.28, 25.96], [-6.08, 4.71, 25.78], [-4.36, 4.6, 24.13], [-6.08, 2.46, 23.91], [-2.75, 2.45, 23.37], [-4.44, 0.29, 23.26], [-6.98, 3.52, 21.44], [-4.39, 4.63, 21.47], [-0.97, 4.72, 20.97], [-2.87, 2.55, 20.65], [-9.29, -2.03, 31.86], [-10.98, 2.49, 31.48], [-11.83, -0.8, 31.01], [-0.96, 0.32, 31.1], [-11.85, -3.05, 29.21], [-9.34, -1.93, 29.05], [-1.84, 1.39, 28.53], [-11.92, -0.76, 28.33], [-1.81, 5.72, 26.67], [-11.88, -3.04, 26.49], [-0.2, 3.58, 25.96], [-1.9, 1.41, 25.78], [-0.19, 1.31, 24.05], [-1.89, 5.76, 23.89], [-11.15, 2.47, 23.49], [-0.26, 3.58, 23.26], [-2.79, 0.21, 21.25], [-0.25, 1.4, 21.18], [-9.43, -1.84, 20.84], [-11.08, 2.5, 20.95]], "relaxed_positions_A": [[-9.42, 1.65, 6.54], [-7.85, 3.29, 7.25], [-9.43, 3.3, 8.19], [-7.86, 1.65, 9.09], [-6.28, 3.3, 9.99], [-7.85, 0.0, 10.94], [-6.28, 1.65, 11.68], [-7.85, 3.3, 13.5], [-9.43, 1.65, 14.27], [-7.86, 1.65, 15.21], [-9.43, 0.01, 16.14], [-7.84, 1.68, 17.04], [-6.25, 1.64, 17.96], [-7.85, 0.05, 18.68], [-9.42, -1.65, 6.54], [-7.85, -0.0, 7.25], [-9.43, -0.0, 8.19], [-7.86, -1.65, 9.09], [-6.28, -0.0, 9.99], [-7.85, 3.3, 10.94], [-6.28, 4.95, 11.68], [-7.85, 0.0, 13.5], [-9.42, -1.64, 14.27], [-7.86, -1.65, 15.22], [-9.42, 3.32, 16.15], [-7.86, -1.66, 17.08], [-6.26, 4.92, 17.9], [-7.78, 3.3, 18.79], [-6.28, 1.65, 6.54], [-4.71, 3.29, 7.25], [-6.28, 3.3, 8.19], [-4.71, 1.65, 9.09], [-3.14, 3.3, 9.99], [-4.71, 0.0, 10.94], [-3.14, 1.65, 11.68], [-4.71, 3.3, 13.5], [-6.28, 1.65, 14.25], [-4.72, 1.64, 15.2], [-6.29, 0.0, 16.11], [-4.71, 1.63, 17.05], [-3.16, 1.61, 17.87], [-4.69, -0.08, 18.76], [-6.28, 4.95, 6.54], [-4.71, -0.0, 7.25], [-6.28, -0.0, 8.19], [-4.71, 4.95, 9.09], [-3.14, -0.0, 9.99], [-4.71, 3.3, 10.94], [-3.14, 4.95, 11.68], [-4.71, 0.0, 13.5], [-6.29, 4.95, 14.26], [-4.72, 4.94, 15.19], [-6.29, 3.29, 16.11], [-4.71, 4.93, 17.03], [-3.14, 4.93, 17.88], [-4.67, 3.27, 18.74], [-3.14, 1.65, 6.54], [-1.57, 3.29, 7.25], [-3.14, 3.3, 8.19], [-1.57, 1.65, 9.09], [-0.0, 3.3, 9.99], [-1.57, 0.0, 10.94], [0.0, 1.65, 11.68], [-1.57, 3.3, 13.5], [-3.14, 1.65, 14.24], [-1.57, 1.65, 15.2], [-3.15, -0.01, 16.08], [-1.58, 1.63, 17.03], [-0.01, 1.66, 17.98], [-1.64, 0.01, 18.72], [-3.14, 4.95, 6.54], [-1.57, -0.0, 7.25], [-3.14, -0.0, 8.19], [-1.57, 4.95, 9.09], [-0.0, 6.6, 9.99], [-1.57, 3.3, 10.94], [0.0, 4.95, 11.68], [-1.57, 0.0, 13.5], [-3.14, 4.94, 14.24], [-1.57, 4.95, 15.2], [-3.14, 3.3, 16.08], [-1.58, 4.96, 17.02], [-0.04, 4.96, 17.96], [-1.6, 3.28, 18.63], [-0.0, 1.65, 6.54], [-11.0, -0.0, 7.25], [-0.0, 3.3, 8.19], [-11.0, -1.65, 9.09], [-9.43, -0.0, 9.99], [-11.0, 3.3, 10.94], [-9.42, -1.65, 11.68], [-10.99, 0.0, 13.5], [-12.56, -1.65, 14.26], [-10.99, -1.64, 15.23], [-0.0, 0.01, 16.12], [-11.0, -1.61, 17.09], [-9.43, -1.63, 18.06], [-11.03, 3.33, 18.7], [-0.0, 4.95, 6.54], [-11.0, 3.29, 7.25], [-0.0, 6.59, 8.19], [-11.0, 1.65, 9.09], [-9.43, 3.3, 9.99], [-11.0, 0.0, 10.94], [-9.42, 1.65, 11.68], [-10.99, 3.3, 13.5], [-12.56, 1.65, 14.26], [-10.99, 1.66, 15.22], [-12.55, 0.01, 16.12], [-11.0, 1.65, 17.07], [-9.42, 1.68, 17.95], [-11.01, 0.08, 18.89], [-5.12, 1.21, 31.92], [-6.81, -0.87, 31.54], [-7.66, 2.43, 31.07], [-9.35, 0.25, 31.16], [-7.68, 0.18, 29.27], [-5.17, 1.31, 29.11], [-10.24, 1.33, 28.59], [-7.75, 2.47, 28.39], [-10.21, -0.94, 26.73], [-7.71, 0.19, 26.55], [-8.6, 3.52, 26.02], [-10.29, 1.34, 25.84], [-8.55, 1.26, 24.16], [-10.25, -0.9, 23.98], [-6.93, -0.88, 23.44], [-8.63, 3.56, 23.28], [-11.06, 0.17, 21.59], [-8.59, 1.31, 21.42], [-5.4, 1.38, 21.08], [-6.74, -0.89, 20.67], [-0.93, 4.51, 31.92], [-2.62, 2.43, 31.54], [-3.47, -0.87, 31.07], [-5.16, 3.55, 31.16], [-3.5, 3.48, 29.27], [-0.98, 4.6, 29.11], [-6.05, 4.63, 28.59], [-3.56, -0.83, 28.39], [-6.02, 2.36, 26.73], [-3.52, 3.49, 26.55], [-4.41, 0.22, 26.02], [-6.1, 4.64, 25.84], [-4.35, 4.55, 24.18], [-6.07, 2.42, 23.97], [-2.75, 2.4, 23.43], [-4.42, 0.24, 23.31], [-6.93, 3.49, 21.48], [-4.33, 4.58, 21.5], [-0.92, 4.7, 21.01], [-2.84, 2.47, 20.68], [-9.31, -2.09, 31.92], [-11.0, 2.43, 31.54], [-11.85, -0.87, 31.07], [-0.98, 0.25, 31.16], [-11.87, -3.12, 29.27], [-9.36, -1.99, 29.11], [-1.86, 1.33, 28.59], [-11.94, -0.83, 28.39], [-1.83, 5.66, 26.73], [-11.9, -3.11, 26.55], [-0.22, 3.52, 26.02], [-1.92, 1.34, 25.84], [-0.19, 1.26, 24.12], [-1.87, 5.72, 23.95], [-11.13, 2.42, 23.53], [-0.25, 3.54, 23.31], [-2.75, 0.17, 21.34], [-0.23, 1.38, 21.27], [-9.39, -1.85, 20.89], [-11.03, 2.47, 20.96]], "largest_force_eV_per_A": 0.022}, "run_times": ["structure search with the learned potential PET-MAD and D3 (172 atoms): 293 s on 16 vCPUs (AMD EPYC).", "r²SCAN+rVV10 relaxation of a slab in our DFT code, 3 runs (60 to 172 atoms): 67 to 424 s each on 16 vCPUs (AMD EPYC).", "r²SCAN+rVV10 single point of a slab in our DFT code (172 atoms): 357 s on 60 vCPUs (Intel Xeon).", "r²SCAN+rVV10 single point of a slab in our DFT code, 2 runs (60 to 112 atoms): 44 to 107 s each on 16 vCPUs (AMD EPYC)."]}